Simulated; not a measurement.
{"formula": "NdMg3", "space_group": "Fm-3m", "property": "relaxed structure and formation energy", "method": {"name": "r²SCAN", "program": "our DFT code", "known_error": "On compounds of trivalent lanthanides with 4f in the core in our tests, it missed measured volumes by 1.5% and five formation enthalpies by 0.1 eV per atom on average. Its competing phases and elements may have used one too. Put on one zero, their energies agreed within 0.13 meV per atom in nine of ten, but about one magnetic run in fifty ended in another state."}, "notes": ["A learned potential took the relaxation's first steps, and DFT finished it. No distortion of lower symmetry was looked for, except any that an order of spins or orbitals brings, so the crystal may be unstable against one.", "The hull is built from a list of measured and predicted phases of these elements, in the same method. Most of those were relaxed by a learned potential and then loosely by DFT, which in a few left the potential's cell as it was.", "The states at the Fermi level are averaged over about 0.1 eV.", "A label such as Mg1 counts that element's sites, in the structure's order.", "The formation energy is relative to double hcp Nd and hcp Mg.", "Nd is calculated as trivalent, with its 4f electrons held in the core, so their moment and levels are left out. Its PAW file is pslibrary's, regenerated with an added f projector that was set by agreement with VASP.", "Holding 4f in the core leaves false steps in formation energy from one lanthanide to the next. The energy above the hull mostly cancels these steps. A frozen 4f shell overstates the lanthanides' contraction. In our r²SCAN tests against measured cells, insulators' volumes were typically 2% too large with Pr or Nd and 1 to 2% too small with Dy to Tm, against 0.5% too large with Y, La or Lu."], "structure": {"cell": {"a": 7.403}, "sites": [["Nd", "4a", 0, 0, 0], ["Mg", "4b", 0.5, 0.5, 0.5], ["Mg", "8c", 0.25, 0.25, 0.25]], "relaxed_in": "r²SCAN", "before_relaxation": {"source": "a measured one from the Crystallography Open Database", "space_group": "Fm-3m", "cell": {"a": 7.391}, "sites": [["Nd", "4a", 0, 0, 0], ["Mg", "4b", 0.5, 0.5, 0.5], ["Mg", "8c", 0.25, 0.25, 0.25]]}}, "values": {"formation_energy_eV_per_atom": -0.146, "energy_above_hull_meV_per_atom": 0, "band_gap_eV": 0.0, "states_at_fermi_level_per_eV_per_atom": 0.45, "unenhanced_sommerfeld_coefficient_mJ_per_K2_per_mol_of_atoms": 1.07, "density_g_per_cm3": 3.56, "volume_Å3_per_atom": 25.35, "magnetic_order_without_4f_moments": "none", "dimensions_of_bonding": 3, "is_polar": false, "nearest_neighbours_Å": {"Mg–Mg": 3.21, "Nd–Mg": 3.21}, "neighbours": {"Nd": "14 Mg (8 at 3.21 and 6 at 3.70 Å)", "Mg1": "8 Mg at 3.21 Å and 6 Nd at 3.70 Å", "Mg2": "10 Mg (4 at 3.21 and 6 at 3.70 Å) and 4 Nd at 3.21 Å"}, "lowest_mixture_of_other_formulas": [{"formula": "NdMg2", "space_group": "Fd-3m", "share_of_atoms": 0.629, "formation_energy_eV_per_atom": -0.131, "structure_is_from": "the Materials Project"}, {"formula": "Nd5Mg41", "space_group": "I4/m", "share_of_atoms": 0.371, "formation_energy_eV_per_atom": -0.076, "structure_is_from": "the Materials Project"}], "energy_above_that_mixture_meV_per_atom": -35}, "measured": ["Measured at an unlisted temperature: a = 7.391 Å (Galera et al., Journal of Magnetism and Magnetic Materials 23, 317, 1981; COD 1523650). The relaxed volume is 0.5% larger.", "The measured magnetic order is antiferromagnetic, in a type-II pattern, at 2 K, by neutron diffraction (Galera et al., Journal of Physics F: Metal Physics, 1982). The calculation holds the 4f electrons of Nd in the core, and so leaves out their moments.", "The measured ordered moment of its Nd atoms is 1.3 μB, at 2 K, by neutron diffraction (Galera et al., Journal of Physics F: Metal Physics, 1982). The calculation holds the 4f electrons of Nd in the core, and so leaves out their moments.", "The measured Néel temperature is 6 K, by neutron diffraction (Galera et al., Journal of Physics F: Metal Physics, 1982). The calculation holds the 4f electrons of Nd in the core, and so leaves out their moments.", "A real order can be non-collinear, or repeat over a longer distance than any of the few arrangements that are calculated.", "An ordered moment that is measured by neutrons includes the orbital part, and in an antiferromagnet is lowered by zero-point fluctuations of the spins, while a calculated one is the spin within a sphere.", "Measured: volume 25.23 Å³/atom (diffraction)."], "notes_on_the_results": {"notes": ["Another structure of this formula, one built by analogy with a form of TbMg₃, in space group P6_3/mmc, lies 37 meV per atom above the crystal.", "The relaxed crystal is itself among the listed phases, one from the Materials Project, and the Materials Project or the COD lists a sample in its space group.", "No lower state came from starting with parallel or opposed spins."]}, "run_times": {"relaxation_and_ground_state": ["The learned potential PET-OMat, first guess at the structure, which DFT may not use (4 atoms): 8 s on 4 vCPUs (AMD EPYC).", "Our DFT code, r²SCAN single point, 8 runs: from 4 s (4 atoms, 5×5×5 k-mesh, spin-polarised) to 15 s (8 atoms, 256 k-points, spin-polarised, light settings) on 4 vCPUs (AMD EPYC), summing to 61 s.", "Our DFT code, r²SCAN relaxation, 2 runs (4 atoms, 4 steps): 6 s (7×7×7 k-mesh) and 10 s (13×13×13 k-mesh) on 4 vCPUs (AMD EPYC).", "Our DFT code, r²SCAN single point with band energies (4 atoms, 432 k-points, bands at 83 k-points): 8 s on 4 vCPUs (AMD EPYC).", "Together these used 6.2 vCPU-minutes."]}}